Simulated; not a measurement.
{"formula": "Pt5Ge", "space_group": "P-1", "property": "optical response and colour of a metal", "method": {"name": "r²SCAN", "program": "dft", "known_error": "In our tests on 21 metals, its reflectance near 633 nm missed the measured one by 4 percentage points in the median, but by 19 to 28 in copper, TiN and AuAl₂, and in an earlier test by 38 in VN."}, "notes": ["The spectrum is that of independent particles, without local fields or spin–orbit coupling. The free electrons' damping isn't calculated, but taken as 0.1 eV. The transitions between bands are smeared by 0.1 eV, and their lifetimes, which would smooth peaks and dips, are left out.", "A reflectance is a flat surface's at normal incidence, and the colour is that of its mirror reflection in daylight. They and ε are means over polarisations. The film is free-standing and has that mean ε, and the sunlight is AM1.5G. The sphere is far smaller than the wavelength, and a value for a range is a mean over photon energy.", "The lowest plasmon is taken as the first energy at which ε₁ rises through zero with an ε₂ under 2, or under 5 if that zero is sharp."], "caution": "The crystal's structure or ground state is in some doubt; see the notes after the results.", "structure": {"cell": {"a": 4.382, "b": 4.774, "c": 5.472, "alpha": 116.02, "beta": 97.06, "gamma": 108.95}, "sites": [["Pt", "1a", 0, 0, 0], ["Pt", "2i", 0.322, 0.6281, 0.684], ["Pt", "2i", 0.3296, 0.7113, 0.2095], ["Ge", "1b", 0, 0, 0.5]], "relaxed_in": "r²SCAN", "starting_structure": "a calculated one from the Alexandria database"}, "values": {"unscreened_plasma_energy_of_free_electrons_eV": 5.16, "least_unscreened_plasma_energy_over_polarisations_eV": 4.69, "polarisation_of_plasmon_and_onset": "in the direction in which the crystal conducts best", "lowest_plasmon_eV": null, "interband_onset_eV": null, "reflectance_percent": {"450 nm": 56, "550 nm": 61, "633 nm": 65, "650 nm": 66}, "permittivity_at_633_nm": {"ε1": -9.7, "ε2": 24}, "interband_ε2": {"0.5 eV": 100, "0.75 eV": 55, "1 eV": 45, "1.25 eV": 38, "1.5 eV": 31, "2 eV": 22, "3 eV": 13, "5 eV": 8.2}, "plasmonic_quality_−ε1/ε2_at_633_nm": 0.41, "colour_CIELAB": {"L*": 83, "a*": 1, "b*": 5, "C*": 5}, "sunlight_absorbed_by_an_opaque_piece_percent": 33, "daylight_through_a_10_nm_film_percent": 21, "width_of_hyperbolic_range_eV": 0.0, "absorption_of_a_small_sphere_in_water_um2_per_um3": {"400 to 700 nm": 15, "700 to 1350 nm": 3.8}, "mean_interband_ε2_from_800_to_2500_nm": 49}, "ground_state": {"method": "r²SCAN", "program": "dft", "energy_above_hull_meV_per_atom": 75, "magnetic_order": "none"}, "notes_on_the_results": {"notes": ["The free electrons' plasma energy is 5.16 eV (5.7 at 45° from a, 5.0 at 33° from c and 4.7 at 10° from b). The plasmon is given for light polarised in the direction in which the crystal conducts best. That polarisation's ε₁ first rises through zero at 4.92 eV, but with an ε₂ of 7.3 that is too damped to count as a plasmon. That polarisation has no plasmon up to 24 eV.", "For light polarised in the direction in which the crystal conducts best, the ε₂ of the transitions between bands is already over 1 at 0.3 eV, the lowest energy that is looked at, so no onset is given.", "At 633 nm, depending on the polarisation, the reflectance runs from 62 to 69%, a contrast of 6 points by the unrounded values.", "The absorption of a small sphere of it in water has no strong, clear peak between 0.5 and 5 eV, but rises to 58 μm² per μm³ by 5 eV. The sphere's plasmon needs ε₁ near −3.5 and a small ε₂.", "From 4.25 eV to 7.50 eV, ε₁ is negative for one polarisation and positive for another, and that is the widest of several such stretches. But to count as hyperbolic it has to be larger in size than ε₂ in both, and no such range is 0.05 eV wide. Within that stretch it comes nearest at 5.97 eV, where ε is −0.59 + 6.5i at 40° from c and 0.62 + 6.9i at 60° from a.", "The remaining notes are on the crystal's structure and ground state.", "Another structure of this formula, one built by analogy with a form of Pd₅Ge, in space group C2/m, lies 59 meV per atom below the crystal."]}, "run_times": {"this_property": ["r²SCAN single point with independent-particle optics (6 atoms, 672 k-points, 336-point k-mesh for the optics, 107 bands, k·p interpolation between the k-points): 42 s on 16 vCPUs (AMD EPYC)."]}}